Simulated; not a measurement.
{"formula": "Mn3ZnC", "space_group": "Pm-3m", "property": "magnetocrystalline anisotropy and orbital moments", "method": {"name": "r²SCAN with spin–orbit coupling, by second variation with a local stand-in for r²SCAN's exchange–correlation kernel in the spins' response", "program": "dft", "known_error": "We haven't tested its orbital moments against measurements."}, "notes": ["Orbital moments are means over a site's atoms, within atomic spheres, in second variation, and positive where parallel to the atom's spin.", "The finest k-mesh has 686 points, with 47 empty bands and a smearing of 0.1 eV.", "The remaining notes are on the crystal's structure and ground state.", "A non-collinear magnetic order, of which none was calculated, may be lower.", "r²SCAN can give a metal moments that are too large, or that the real one lacks, and can choose the wrong order.", "r²SCAN's large moments on Mn made several metals' volumes over 5% too large in our tests."], "caution": "The crystal's structure or ground state is in some doubt; see the notes after the results.", "structure": {"cell": {"a": 3.97}, "sites": [["Mn", "3c", 0, 0.5, 0.5], ["Zn", "1a", 0, 0, 0], ["C", "1b", 0.5, 0.5, 0.5]], "relaxed_in": "r²SCAN", "starting_structure": "a calculated one from the Materials Project"}, "values": {"anisotropy_constant_MJ_per_m3": null, "spin_magnetisation_T": 1.84, "orbital_moments_μB": {"spins along a": {"Zn": -0.003}}}, "measured": ["Measured: saturation moment per atom 0.6 μB (perovskite).", "Measured: saturation moment per atom 0.942 μB (cubic perovskite, ferromagnetic cubic phase, extrapolated from 231 K)."], "ground_state": {"method": "r²SCAN", "program": "dft", "energy_above_hull_meV_per_atom": 0, "magnetic_order": "ferromagnetic", "kind_of_order_is_decided_in_this_method": false}, "notes_on_the_results": {"notes": ["Spin–orbit coupling is added to the collinear state by second variation. In r²SCAN the spin moments within atomic spheres are Mn 3.04, Zn −0.19, C −0.24 μB.", "The crystal and its order are cubic, so to second order in the coupling no direction is favoured. The fourth-order constant that is left isn't calculated. In a metal it is usually some hundredths of a MJ/m³, but can be much more where an atom has a large orbital moment.", "The remaining notes are on the crystal's structure and ground state.", "The magnetic order is undecided, since the lowest states are too close to rank with confidence."]}, "run_times": {"this_property": ["r²SCAN single point with force-theorem magnetic anisotropy (5 atoms, 686 k-points, spin-polarised): 14 s on 4 vCPUs (AMD EPYC)."]}}